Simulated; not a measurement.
{"formula": "Ga2Al3O8", "space_group": "C2/m", "property": "shifts of the vibrations at Γ with pressure", "method": {"name": "harmonic modes at Γ, from force constants by displacements in r²SCAN, in cells with 2% less and more volume, with the shape and atoms relaxed, in the same magnetic order", "program": "The DFT code, with our own scripts for the modes and their slopes", "known_error": "In our only test on a metal, Sb, the slope was nearly twice the measured one, while in 14 insulators without moments, half of 62 measured slopes, all under 10 cm⁻¹ per GPa, were met within 0.4."}, "notes": ["A Grüneisen parameter is −d ln ν/d ln V, and a slope is that times the frequency over the bulk modulus, both at zero pressure and 0 K.", "In our tests, two codes' Grüneisen parameters differed by up to 0.15 for lines above 170 cm⁻¹, and mostly by up to 0.4 for those from 90 to 150, and none under 90 was compared. For a line near 90 cm⁻¹ that pressure softens fast, they were −5.9 and −4.4.", "In our tests on 20 non-magnetic metals in r²SCAN, 1.5 times the k-points along each axis changed the highest line's Grüneisen parameter by 3% or less in 18, and by 10 and 14% in the other two.", "The cell's angles change too, so the axes' changes needn't add up to the volume's.", "The k-points can move a metal's low modes far: in our tests a denser mesh raised one by half in one metal, and made a large imaginary one real in another.", "The remaining notes are on the crystal's structure and ground state.", "r²SCAN can give a metal moments that are too large, or that the real one lacks, and can choose the wrong order."], "caution": "Some of these results are doubtful; see the notes after them.", "values": {"highest_mode_slope_cm-1_per_GPa": 5.2, "highest_mode_gruneisen_parameter": 1.26, "least_gruneisen_parameter_of_modes_from_50_cm-1": 0.26, "modes": [{"frequency_cm-1": 153, "symmetry": "Bg", "allowed_in": "Raman", "gruneisen_parameter": 0.7, "slope_cm-1_per_GPa": 0.6, "kinetic_energy_and_motion": "Ga 79%, O 16%"}, {"frequency_cm-1": 165, "symmetry": "Ag", "allowed_in": "Raman", "gruneisen_parameter": 0.6, "slope_cm-1_per_GPa": 0.5, "kinetic_energy_and_motion": "Ga 79%, O 21%"}, {"frequency_cm-1": 205, "symmetry": "Au", "allowed_in": "infrared", "gruneisen_parameter": 1.56, "slope_cm-1_per_GPa": 1.7, "kinetic_energy_and_motion": "Ga 41%, Al 32%, O 27%"}, {"frequency_cm-1": 221, "symmetry": "Bu", "allowed_in": "infrared", "gruneisen_parameter": 1.25, "slope_cm-1_per_GPa": 1.4, "kinetic_energy_and_motion": "Al 68%, O 31%"}, {"frequency_cm-1": 226, "symmetry": "Ag", "allowed_in": "Raman", "gruneisen_parameter": 0.83, "slope_cm-1_per_GPa": 1.0, "kinetic_energy_and_motion": "Ga 86%"}, {"frequency_cm-1": 234, "symmetry": "Bu", "allowed_in": "infrared", "gruneisen_parameter": 0.26, "slope_cm-1_per_GPa": 0.3, "kinetic_energy_and_motion": "Ga 46%, O 36%, Al 18%"}, {"frequency_cm-1": 239, "symmetry": "Bg", "allowed_in": "Raman", "gruneisen_parameter": 0.47, "slope_cm-1_per_GPa": 0.6, "kinetic_energy_and_motion": "O 58%, Al 42%"}, {"frequency_cm-1": 247, "symmetry": "Bu", "allowed_in": "infrared", "gruneisen_parameter": 0.54, "slope_cm-1_per_GPa": 0.7, "kinetic_energy_and_motion": "Ga 43%, O 40%, Al 17%"}, {"frequency_cm-1": 280, "symmetry": "Au", "allowed_in": "infrared", "gruneisen_parameter": 0.57, "slope_cm-1_per_GPa": 0.8, "kinetic_energy_and_motion": "Al 53%, O 43%"}, {"frequency_cm-1": 307, "symmetry": "Bg", "allowed_in": "Raman", "gruneisen_parameter": 1.23, "slope_cm-1_per_GPa": 2.0, "kinetic_energy_and_motion": "Al 54%, O 45%"}, {"frequency_cm-1": 324, "symmetry": "Ag", "allowed_in": "Raman", "gruneisen_parameter": 0.73, "slope_cm-1_per_GPa": 1.2, "kinetic_energy_and_motion": "O 85%"}, {"frequency_cm-1": 336, "symmetry": "Bg", "allowed_in": "Raman", "gruneisen_parameter": 1.57, "slope_cm-1_per_GPa": 2.8, "kinetic_energy_and_motion": "O 69%, Al 28%; stretches Al–O"}, {"frequency_cm-1": 390, "symmetry": "Au", "allowed_in": "infrared", "gruneisen_parameter": 0.59, "slope_cm-1_per_GPa": 1.2, "kinetic_energy_and_motion": "O 80%, Al 16%"}, {"frequency_cm-1": 424, "symmetry": "Bu", "allowed_in": "infrared", "gruneisen_parameter": 1.18, "slope_cm-1_per_GPa": 2.6, "kinetic_energy_and_motion": "O 57%, Al 42%"}, {"frequency_cm-1": 425, "symmetry": "Bg", "allowed_in": "Raman", "gruneisen_parameter": 0.91, "slope_cm-1_per_GPa": 2.0, "kinetic_energy_and_motion": "O 65%, Al 32%"}, {"frequency_cm-1": 434, "symmetry": "Ag", "allowed_in": "Raman", "gruneisen_parameter": 1.51, "slope_cm-1_per_GPa": 3.4, "kinetic_energy_and_motion": "O 98%; stretches Al–O"}, {"frequency_cm-1": 464, "symmetry": "Au", "allowed_in": "infrared", "gruneisen_parameter": 1.73, "slope_cm-1_per_GPa": 4.2, "kinetic_energy_and_motion": "O 74%, Al 21%; stretches Al–O"}, {"frequency_cm-1": 464, "symmetry": "Bu", "allowed_in": "infrared", "gruneisen_parameter": 1.14, "slope_cm-1_per_GPa": 2.8, "kinetic_energy_and_motion": "Al 51%, O 42%"}, {"frequency_cm-1": 471, "symmetry": "Ag", "allowed_in": "Raman", "gruneisen_parameter": 0.77, "slope_cm-1_per_GPa": 1.9, "kinetic_energy_and_motion": "O 93%"}, {"frequency_cm-1": 475, "symmetry": "Bu", "allowed_in": "infrared", "gruneisen_parameter": 1.61, "slope_cm-1_per_GPa": 4.0, "kinetic_energy_and_motion": "O 62%, Al 36%; stretches Al–O"}, {"frequency_cm-1": 503, "symmetry": "Bu", "allowed_in": "infrared", "gruneisen_parameter": 1.1, "slope_cm-1_per_GPa": 2.9, "kinetic_energy_and_motion": "Al 77%"}, {"frequency_cm-1": 510, "symmetry": "Bg", "allowed_in": "Raman", "gruneisen_parameter": 1.5, "slope_cm-1_per_GPa": 4.0, "kinetic_energy_and_motion": "O 72%, Al 27%; stretches Al–O"}, {"frequency_cm-1": 525, "symmetry": "Ag", "allowed_in": "Raman", "gruneisen_parameter": 1.0, "slope_cm-1_per_GPa": 2.7, "kinetic_energy_and_motion": "Al 82%"}, {"frequency_cm-1": 537, "symmetry": "Au", "allowed_in": "infrared", "gruneisen_parameter": 1.32, "slope_cm-1_per_GPa": 3.7, "kinetic_energy_and_motion": "O 66%, Al 33%; stretches Al–O"}, {"frequency_cm-1": 561, "symmetry": "Bg", "allowed_in": "Raman", "gruneisen_parameter": 1.27, "slope_cm-1_per_GPa": 3.7, "kinetic_energy_and_motion": "O 85%; stretches Al–O"}, {"frequency_cm-1": 576, "symmetry": "Ag", "allowed_in": "Raman", "gruneisen_parameter": 1.27, "slope_cm-1_per_GPa": 3.8, "kinetic_energy_and_motion": "O 93%; stretches Al–O"}, {"frequency_cm-1": 583, "symmetry": "Au", "allowed_in": "infrared", "gruneisen_parameter": 1.14, "slope_cm-1_per_GPa": 3.5, "kinetic_energy_and_motion": "O 83%, Al 17%; stretches Al–O"}, {"frequency_cm-1": 585, "symmetry": "Bu", "allowed_in": "infrared", "gruneisen_parameter": 1.26, "slope_cm-1_per_GPa": 3.9, "kinetic_energy_and_motion": "O 80%, Al 19%; stretches Al–O"}, {"frequency_cm-1": 619, "symmetry": "Bu", "allowed_in": "infrared", "gruneisen_parameter": 2.02, "slope_cm-1_per_GPa": 6.5, "kinetic_energy_and_motion": "O 81%; stretches Ga–O and Al–O"}, {"frequency_cm-1": 640, "symmetry": "Ag", "allowed_in": "Raman", "gruneisen_parameter": 1.84, "slope_cm-1_per_GPa": 6.2, "kinetic_energy_and_motion": "O 91%; stretches Ga–O"}, {"frequency_cm-1": 651, "symmetry": "Bu", "allowed_in": "infrared", "gruneisen_parameter": 1.43, "slope_cm-1_per_GPa": 4.9, "kinetic_energy_and_motion": "O 88%; stretches Ga–O and Al–O"}, {"frequency_cm-1": 679, "symmetry": "Au", "allowed_in": "infrared", "gruneisen_parameter": 1.51, "slope_cm-1_per_GPa": 5.3, "kinetic_energy_and_motion": "O 90%; stretches Ga–O and Al–O"}, {"frequency_cm-1": 680, "symmetry": "Bg", "allowed_in": "Raman", "gruneisen_parameter": 1.43, "slope_cm-1_per_GPa": 5.1, "kinetic_energy_and_motion": "O 90%; stretches Al–O and Ga–O"}, {"frequency_cm-1": 739, "symmetry": "Ag", "allowed_in": "Raman", "gruneisen_parameter": 1.2, "slope_cm-1_per_GPa": 4.6, "kinetic_energy_and_motion": "O 96%; stretches Ga–O and Al–O"}, {"frequency_cm-1": 769, "symmetry": "Bu", "allowed_in": "infrared", "gruneisen_parameter": 1.43, "slope_cm-1_per_GPa": 5.8, "kinetic_energy_and_motion": "O 96%; stretches Ga–O and Al–O"}, {"frequency_cm-1": 785, "symmetry": "Ag", "allowed_in": "Raman", "gruneisen_parameter": 1.26, "slope_cm-1_per_GPa": 5.2, "kinetic_energy_and_motion": "O 99%; stretches Ga–O and Al–O"}], "bulk_modulus_GPa": 191, "percent_change_of_axes_for_1_percent_of_volume": {"a": 0.32, "b": 0.31, "c": 0.31}}, "structure": {"cell": {"a": 9.738, "b": 5.708, "c": 4.899, "beta": 111.75}, "sites": [["Ga", "4i", 0.3152, 0, 0.8567], ["Al", "2a", 0, 0, 0], ["Al", "4h", 0, 0.2595, 0.5], ["O", "4i", 0.1103, 0, 0.7439], ["O", "4i", 0.3874, 0, 0.2647], ["O", "8j", 0.1095, 0.2364, 0.2554]], "relaxed_in": "r²SCAN", "starting_structure": "a calculated one from the Alexandria database"}, "ground_state": {"method": "r²SCAN", "program": "dft", "energy_above_hull_meV_per_atom": 94, "magnetic_order": "ferromagnetic"}, "notes_on_the_results": {"notes": ["If it's really a metal, free electrons largely hide the infrared lines.", "A separate calculation of its harmonic spectrum, by frozen waves, found no imaginary mode at its own wavevectors.", "The remaining notes are on the crystal's structure and ground state.", "The crystal's carriers and moments are those of holes in its anions' p bands. A functional without exact exchange spreads such holes too far, and so can a hybrid on the same symmetric structure. A real crystal would probably trap them, on single anions or in bonds between two, and not be a magnetic metal."]}, "run_times": {"this_property": ["r²SCAN relaxation in a fixed cell, 7 runs (13 atoms, 750 k-points, spin-polarised): from 23 s (2 steps) to 62 s (5 steps) on 16 vCPUs (AMD EPYC), summing to 4.7 min.", "r²SCAN finite-difference Γ-point phonons with their ground state, 3 runs (13 atoms, 750 k-points, spin-polarised): 12 to 43 min each on 16 vCPUs, summing to 83 min.", "Together these used 23 vCPU-hours."]}}